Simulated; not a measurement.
{"formula": "Ti4NbRu", "space_group": "C2/m", "property": "Bader charges", "method": {"name": "r²SCAN, with Bader's analysis of the density", "program": "our DFT code", "known_error": "In our tests on over 100 crystals, our DFT code's and VASP's mean charges of an element differed by 0.01 e in the median, and by about 0.3 e at most, in perchlorates, where our DFT code's match a calculation with all the electrons."}, "notes": ["Sites are numbered by element in the order of the structure's list, and are given only where an element's atoms differ by 0.05 e or more.", "A Bader charge is not an oxidation state: in a salt it's usually smaller, and in an alloy it also counts how the atoms share the space.", "Our own script averages the atoms' charges, and gives any maximum of the density on a bond between two like atoms of a non-metal or metalloid to those atoms.", "Electrons between the atoms, as in an electride, count as an atom's unless the density has a maximum there."], "caution": "The crystal's structure or ground state is in some doubt; see the notes after the results.", "structure": {"cell": {"a": 9.544, "b": 4.467, "c": 5.612, "beta": 125.23}, "sites": [["Ti", "4i", 0.3135, 0, 0.6722], ["Ti", "4i", 0.3438, 0, 0.1916], ["Nb", "2a", 0, 0, 0], ["Ru", "2c", 0, 0, 0.5]], "relaxed_in": "r²SCAN", "starting_structure": "a calculated one from the Alexandria database"}, "values": {"mean_charges_e": {"Ti": 0.8, "Nb": -0.75, "Ru": -2.47}, "charges_of_unlike_sites_e": {"Ti1": 0.69, "Ti2": 0.91}, "mean_basin_volumes_Å3": {"Ti": 12.5, "Nb": 22.0, "Ru": 25.7}}, "ground_state": {"method": "r²SCAN", "program": "our DFT code", "energy_above_hull_meV_per_atom": 40, "magnetic_order": "ferromagnetic", "kind_of_order_is_decided_in_this_method": false}, "notes_on_the_results": {"notes": ["The remaining notes are on the crystal's structure and ground state.", "The magnetic order is undecided, since the lowest states are too close to rank with confidence. DFT often gives a metal weak moments that the real one lacks, so this one's may not be real."]}, "run_times": {"this_property": ["Our DFT code, r²SCAN single point with Bader charges (6 atoms, 972 k-points, spin-polarised): 54 s on 16 vCPUs (AMD EPYC)."]}}